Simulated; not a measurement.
{"series": "recombinative desorption, as the crystal changes (reaction: Cl* + H* → HCl(g); face: (001)-2×1; cover of the other sites: none; strain: that of growth on Si; at the two atoms of one dimer (Ge–Cl and Ge–H))", "what_changes": "the crystal", "about": "These values are gathered from the members' own records, and the series may have further members that aren't given here. A pair of members is compared in the methods that have both. The methods disagree on it if two put it in opposite orders, each by more than any stated margin, and it's otherwise too close to tell if one is within that margin. Signs are counted likewise. A percentage is null where the mean size is within the margin. Agreement between methods doesn't show that they're right.", "quantities": [{"quantity": "the barrier from the lowest earlier minimum on the surface to the saddle, in eV", "methods_and_checks": ["Plane-wave PAW DFT on slabs in the DFT code, with no zero-point terms. A learned potential proposed the structures, r²SCAN+rVV10 converged them, and any other method is a single point on those. This sort of step missed our check against measurements. Against 6 measured barriers to the desorption of H₂ from Si, Ge and diamond, and of HCl and HBr from Ge, with zero-point terms added and the lowest of our mechanisms for each, r²SCAN+rVV10 was off by 0.33 eV on average (15% of their mean size), and too high in 4. On the same structures the error was 0.34 eV (15%) in HSE06-D3(BJ), 0.43 eV (19%) in rev-vdW-DF2, 0.49 eV (21%) in RPBE. Of 8 differences over 0.3 eV between those cases, r²SCAN+rVV10 had the right sign in 8, and was off by 0.63 eV (39%) on average. Most of the references rest on desorption peaks with an assumed prefactor, and are uncertain by about 15%. The largest misses, on diamond, are each for one mechanism. RPBE has no dispersion term, so can put a state that dispersion binds, as it does a large adsorbed molecule, far too high. The methods' agreement is therefore also counted without it."], "members": [{"member": "Si", "r²SCAN+rVV10": 1.66, "HSE06-D3(BJ)": 1.66, "rev-vdW-DF2": 1.43, "RPBE": 1.45}, {"member": "Si₀.₅Ge₀.₅", "note": "Its own record lists a doubt.", "r²SCAN+rVV10": 1.71, "HSE06-D3(BJ)": 1.71, "rev-vdW-DF2": 1.49, "RPBE": 1.53}, {"member": "Si₀.₇₅Ge₀.₂₅", "r²SCAN+rVV10": 1.65, "HSE06-D3(BJ)": 1.66, "rev-vdW-DF2": 1.42, "RPBE": 1.45}], "agreement": {"margin": 0.03, "all methods but RPBE": {"on_each_member's_sign": {"agree": 3, "disagree": 0}, "on_each_pair's_order": {"agree": 2, "disagree": 0, "too_close_to_tell": 1}}, "all methods": {"on_each_member's_sign": {"agree": 3, "disagree": 0}, "on_each_pair's_order": {"agree": 2, "disagree": 0, "too_close_to_tell": 1}}, "HSE06-D3(BJ) against r²SCAN+rVV10": {"on_each_member's_sign": {"agree": 3, "disagree": 0}, "on_each_pair's_order": {"agree": 2, "disagree": 0, "too_close_to_tell": 1}, "mean_difference": 0.00333, "mean_absolute_difference_as_percent_of_the_mean_size": 0.2, "mean_absolute_difference_in_changes_between_members_as_percent_of_their_mean_size": 16.7}, "rev-vdW-DF2 against r²SCAN+rVV10": {"on_each_member's_sign": {"agree": 3, "disagree": 0}, "on_each_pair's_order": {"agree": 2, "disagree": 0, "too_close_to_tell": 1}, "mean_difference": -0.227, "mean_absolute_difference_as_percent_of_the_mean_size": 13.5, "mean_absolute_difference_in_changes_between_members_as_percent_of_their_mean_size": 16.7}, "RPBE against r²SCAN+rVV10": {"on_each_member's_sign": {"agree": 3, "disagree": 0}, "on_each_pair's_order": {"agree": 2, "disagree": 0, "too_close_to_tell": 1}, "mean_difference": -0.197, "mean_absolute_difference_as_percent_of_the_mean_size": 11.8, "mean_absolute_difference_in_changes_between_members_as_percent_of_their_mean_size": 50.0}}}, {"quantity": "the largest rise on the whole way from the reactants to the products, any desorption included, in eV", "methods_and_checks": ["Plane-wave PAW DFT on slabs in the DFT code, with no zero-point terms. A learned potential proposed the structures, r²SCAN+rVV10 converged them, and any other method is a single point on those. This sort of step missed our check against measurements. Against 6 measured barriers to the desorption of H₂ from Si, Ge and diamond, and of HCl and HBr from Ge, with zero-point terms added and the lowest of our mechanisms for each, r²SCAN+rVV10 was off by 0.33 eV on average (15% of their mean size), and too high in 4. On the same structures the error was 0.34 eV (15%) in HSE06-D3(BJ), 0.43 eV (19%) in rev-vdW-DF2, 0.49 eV (21%) in RPBE. Of 8 differences over 0.3 eV between those cases, r²SCAN+rVV10 had the right sign in 8, and was off by 0.63 eV (39%) on average. Most of the references rest on desorption peaks with an assumed prefactor, and are uncertain by about 15%. The largest misses, on diamond, are each for one mechanism. RPBE has no dispersion term, so can put a state that dispersion binds, as it does a large adsorbed molecule, far too high. The methods' agreement is therefore also counted without it."], "members": [{"member": "Si", "r²SCAN+rVV10": 1.98, "HSE06-D3(BJ)": 1.93, "rev-vdW-DF2": 1.66, "RPBE": 1.45}, {"member": "Si₀.₅Ge₀.₅", "note": "Its own record lists a doubt.", "r²SCAN+rVV10": 1.87, "HSE06-D3(BJ)": 1.82, "rev-vdW-DF2": 1.52, "RPBE": 1.53}, {"member": "Si₀.₇₅Ge₀.₂₅", "r²SCAN+rVV10": 1.94, "HSE06-D3(BJ)": 1.89, "rev-vdW-DF2": 1.61, "RPBE": 1.45}], "agreement": {"margin": 0.03, "all methods but RPBE": {"on_each_member's_sign": {"agree": 3, "disagree": 0}, "on_each_pair's_order": {"agree": 3, "disagree": 0}}, "all methods": {"on_each_member's_sign": {"agree": 3, "disagree": 0}, "on_each_pair's_order": {"agree": 0, "disagree": 2, "too_close_to_tell": 1}}, "HSE06-D3(BJ) against r²SCAN+rVV10": {"on_each_member's_sign": {"agree": 3, "disagree": 0}, "on_each_pair's_order": {"agree": 3, "disagree": 0}, "mean_difference": -0.05, "mean_absolute_difference_as_percent_of_the_mean_size": 2.6, "mean_absolute_difference_in_changes_between_members_as_percent_of_their_mean_size": 0.0}, "rev-vdW-DF2 against r²SCAN+rVV10": {"on_each_member's_sign": {"agree": 3, "disagree": 0}, "on_each_pair's_order": {"agree": 3, "disagree": 0}, "mean_difference": -0.333, "mean_absolute_difference_as_percent_of_the_mean_size": 17.3, "mean_absolute_difference_in_changes_between_members_as_percent_of_their_mean_size": 27.3}, "RPBE against r²SCAN+rVV10": {"on_each_member's_sign": {"agree": 3, "disagree": 0}, "on_each_pair's_order": {"agree": 0, "disagree": 2, "too_close_to_tell": 1}, "mean_difference": -0.453, "mean_absolute_difference_as_percent_of_the_mean_size": 23.5, "mean_absolute_difference_in_changes_between_members_as_percent_of_their_mean_size": 172.7}}}, {"quantity": "the reaction energy, in eV", "methods_and_checks": ["Plane-wave PAW DFT on slabs in the DFT code, with no zero-point terms. A learned potential proposed the structures, r²SCAN+rVV10 converged them, and any other method is a single point on those. This sort of step missed our check against measurements. Against 6 measured barriers to the desorption of H₂ from Si, Ge and diamond, and of HCl and HBr from Ge, with zero-point terms added and the lowest of our mechanisms for each, r²SCAN+rVV10 was off by 0.33 eV on average (15% of their mean size), and too high in 4. On the same structures the error was 0.34 eV (15%) in HSE06-D3(BJ), 0.43 eV (19%) in rev-vdW-DF2, 0.49 eV (21%) in RPBE. Of 8 differences over 0.3 eV between those cases, r²SCAN+rVV10 had the right sign in 8, and was off by 0.63 eV (39%) on average. Most of the references rest on desorption peaks with an assumed prefactor, and are uncertain by about 15%. The largest misses, on diamond, are each for one mechanism. RPBE has no dispersion term, so can put a state that dispersion binds, as it does a large adsorbed molecule, far too high. The methods' agreement is therefore also counted without it."], "members": [{"member": "Si", "r²SCAN+rVV10": 1.98, "HSE06-D3(BJ)": 1.93, "rev-vdW-DF2": 1.66, "RPBE": 1.32}, {"member": "Si₀.₅Ge₀.₅", "note": "Its own record lists a doubt.", "r²SCAN+rVV10": 1.87, "HSE06-D3(BJ)": 1.82, "rev-vdW-DF2": 1.52, "RPBE": 1.21}, {"member": "Si₀.₇₅Ge₀.₂₅", "r²SCAN+rVV10": 1.94, "HSE06-D3(BJ)": 1.89, "rev-vdW-DF2": 1.61, "RPBE": 1.28}], "agreement": {"margin": 0.03, "all methods but RPBE": {"on_each_member's_sign": {"agree": 3, "disagree": 0}, "on_each_pair's_order": {"agree": 3, "disagree": 0}}, "all methods": {"on_each_member's_sign": {"agree": 3, "disagree": 0}, "on_each_pair's_order": {"agree": 3, "disagree": 0}}, "HSE06-D3(BJ) against r²SCAN+rVV10": {"on_each_member's_sign": {"agree": 3, "disagree": 0}, "on_each_pair's_order": {"agree": 3, "disagree": 0}, "mean_difference": -0.05, "mean_absolute_difference_as_percent_of_the_mean_size": 2.6, "mean_absolute_difference_in_changes_between_members_as_percent_of_their_mean_size": 0.0}, "rev-vdW-DF2 against r²SCAN+rVV10": {"on_each_member's_sign": {"agree": 3, "disagree": 0}, "on_each_pair's_order": {"agree": 3, "disagree": 0}, "mean_difference": -0.333, "mean_absolute_difference_as_percent_of_the_mean_size": 17.3, "mean_absolute_difference_in_changes_between_members_as_percent_of_their_mean_size": 27.3}, "RPBE against r²SCAN+rVV10": {"on_each_member's_sign": {"agree": 3, "disagree": 0}, "on_each_pair's_order": {"agree": 3, "disagree": 0}, "mean_difference": -0.66, "mean_absolute_difference_as_percent_of_the_mean_size": 34.2, "mean_absolute_difference_in_changes_between_members_as_percent_of_their_mean_size": 0.0}}}]}